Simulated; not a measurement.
{"formula": "Lu2SiO5", "space_group": "C2/c", "property": "point defect", "of": {"defect": "P on Si's site"}, "method": {"name": "HSE06 supercell at one k-point, with the atoms held where r²SCAN left them after a search in PBEsol, and corrected for its size", "program": "VASP 6.6.1, with our DFT code for the band gap and the permittivities, and pydefect 0.10.1 for the correction"}, "notes": ["Charges from +1 to −1 were calculated, in a supercell of 96 atoms whose images lie 10.2 Å apart. There, at one mean-value k-point, away from Γ, VASP relaxed twelve defect structures with PBEsol, and then, with r²SCAN, the best at each charge that the defect held. A relaxation stops, often at its first step in the second functional, once it is predicted to gain under 4 meV more in the first or 8 meV in the second, and that gain is counted. One that runs out of steps may have up to 50 meV left. The size correction (after Kumagai and Oba) uses a static permittivity of 9.4 to 12.2 by axis.", "Only the nearest neighbours are listed, so longer bonds may be left out.", "The remaining notes are on the crystal's structure and ground state.", "The gap in r²SCAN is typically 20 to 30% too narrow, by our tests."], "caution": "Some of these results are doubtful; see the notes after them.", "structure": {"cell": {"a": 14.256, "b": 6.641, "c": 10.225, "beta": 122.16}, "sites": [["Lu", "8f", 0.0371, 0.2438, 0.4675], ["Lu", "8f", 0.1408, 0.1225, 0.8371], ["Si", "8f", 0.1823, 0.4076, 0.3067], ["O", "8f", 0.0177, 0.0969, 0.8976], ["O", "8f", 0.0889, 0.4918, 0.1367], ["O", "8f", 0.1203, 0.2108, 0.325], ["O", "8f", 0.2018, 0.1502, 0.6769], ["O", "8f", 0.202, 0.4281, 0.9367]], "relaxed_in": "r²SCAN", "starting_structure": "a measured one from the Crystallography Open Database"}, "values": {"host_band_gap_eV": 6.25, "stable_charges": null, "transition_levels": [{"charges": "+1/-1", "above_valence_band_eV": null, "below_conduction_band_eV": null}]}, "ground_state": {"method": "r²SCAN", "program": "our DFT code", "energy_above_hull_meV_per_atom": 0, "magnetic_order": "none"}, "notes_on_the_results": {"notes": ["VASP then ran HSE06 on two of the defect's structures and on the perfect cell, with the atoms held. Those are the states that were stable in r²SCAN or might become so, and the hybrid hasn't tested any other charge. The valence-band top is the perfect cell's highest level, moved by r²SCAN's step from its k-point to the true top, and the gap of 6.3 eV is HSE06's by our DFT code.", "As the Fermi level rises through the gap, the defect's charge seems to go from +1 to −1. (+1/−1) isn't settled: at a charge of 0, the search for a trapped electron found only one that has at most a quarter of its orbital on any one atom, and whose depth this method can't give. Such a carrier can still be a small polaron that one atom shares with its neighbours. By r²SCAN or r²SCAN+rVV10, with the self-interaction taken out, most that we examined had over two thirds of their orbital on seven atoms. Whatever that state's energy, the charges +1 and −1 cross 5.44 eV above the valence-band top and 0.82 eV below the conduction-band bottom, so the donor level is at least that deep. The charge of −1 may not be stable at all, since the state at a charge of 0 may lie lower.", "Counting from the valence-band top, the study from r²SCAN's energies, in the same gap, has (+1/−1) unsettled at 5.25 eV.", "At a charge of +1, it has 4 O at 1.53 to 1.55 Å, where Si had 4 O at 1.62 to 1.64 Å. At a charge of −1, it has 3 O at 1.58 to 1.62 Å, where Si had 4 O at 1.62 to 1.64 Å (of which 1 O is now 3.04 Å away), and lies 0.9 Å off the site, and one O atom has moved 0.8 Å away from the defect's site.", "HSE06 often makes so wide a gap too narrow, by a few tenths of an eV or, in the widest, by over 2 eV, so levels may lie further from one edge or both than is given, and one just inside the true gap may be missed.", "The remaining notes are on the crystal's structure and ground state.", "An estimate puts this formula's other structure higher. It rests on a stored DFT result in our DFT code's r²SCAN."], "on_the_method": {"known_error": "Twenty donors' levels were 0.13 eV from measured ones on average, but the eight deeper than 0.1 eV were 0.3 off and the worst 1.2."}}, "run_times": {"this_property": ["Our DFT code, r²SCAN single point (32 atoms, 30 k-points): 24 s on 4 vCPUs (AMD EPYC).", "Our DFT code, HSE06 single point (32 atoms, 16 k-points): 1.9 min on 16 vCPUs (AMD EPYC).", "Our DFT code, r²SCAN single point with band energies (32 atoms, 60 k-points, bands at 4 k-points): 16 s on 16 vCPUs (AMD EPYC).", "Our DFT code, r²SCAN DFPT Γ-point phonons, permittivity and Born charges with their ground state (32 atoms, 30 k-points, further k-points of its own for the field's response): 1.9 min on 16 vCPUs (AMD EPYC).", "pydefect, finite-size charge corrections, 21 runs: 2 to 7 s each on 4 vCPUs, summing to 58 s.", "Its runs, timed or not, include those on the perfect crystal, and the semilocal search for the defect's structures."]}}